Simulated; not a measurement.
{"material": "amorphous SiO₂/largely crystalline HfO₂ with an oxide layer of 50% Be and 50% Ra", "family": "dipole layers between amorphous silica and largely crystalline hafnia", "design": {"dopant": "Ra", "codopant": "Be", "share": 50}, "added_cations_1e14_per_cm2": {"Be": 3.63, "Ra": 3.63}, "method": "Learned potentials made this structure. NEP89 quenched the two films, and PET-MAD relaxed them, and then, with every mass set to 25 u, melted the middle of the stack at 5000 K, held it at 3200 K for 4.5 ps, cooled it to 1400 K in 9 ps and then to 100 K, and relaxed it. r²SCAN at 500 eV (PAW, Γ point, dipole correction) then relaxed it for up to 12 steps, towards 0.12 eV/Å. Atoms tagged 0 stayed where the potentials put them, and those tagged 2 moved as one body. The undoped stacks' and crystalline oxides' values were calculated beforehand in the DFT code, with the same PAW files. A threshold shift is the vacuum step of a blank, which is the same stack with a layer of HfO₂, less this stack's.", "check_against_measurements": "This method missed its check: for six elements, differences between mean shifts were 0.32 V off, where 0.25 was allowed and predicting no change gives 0.44. That supports a large change's direction, and not its size. The other quantities are unchecked. No measured shift was compared for Be. No measured shift was compared for Ra.", "limits": "There is no silicon channel, gate metal or fixed charge, and the layer was put at the interface by hand. The potentials have no explicit long-range electrostatics. PET-MAD's energies favour large dipoles more than r²SCAN's do, so it probably exaggerates differences between layers. The slab's free faces can set its gap. The melt's height is fixed by an assumed volume for each oxide, which the added thickness mostly repeats.", "note": "This is one small glass. Its step scatters from glass to glass by 0.6 to 1.2 V, depending on the layer, so only the mean of many is a prediction. A state's shares are as the DFT code divides it among the atoms, and another division would give other shares.", "zero_of_the_shifts": "The blank only adds HfO₂ to HfO₂, which should shift nothing, yet its vacuum step lies 0.26 ± 0.05 V from that of the stack with no layer, for an unknown cause. So the zero of these shifts is unsure by about that much, and those from the blank were mostly more negative than the measured ones.", "threshold_shift_of_all_cells_V": {"mean": -0.628, "standard_error": 0.077, "cells": 128, "mean_from_the_stack_with_no_layer": -0.363}, "r2SCAN": {"vacuum_step_hafnia_less_silica_eV": 0.5, "slab_gap_eV": 3.246, "highest_filled_state_shares": {"O": 0.95, "Si": 0.0, "Hf": 0.03, "Be": 0.0, "Ra": 0.02}, "lowest_empty_state_shares": {"O": 0.67, "Si": 0.27, "Hf": 0.0, "Be": 0.04, "Ra": 0.01}, "threshold_shift_V": -1.852, "largest_force_left_eV_per_angstrom": 0.633, "dopants": {"Be": {"effective_coordination_number": 2.77, "oxygen_bond_angstrom": 1.545, "share_of_its_oxygens_on_Si": 0.33, "share_of_its_oxygens_on_Hf": 0.56}, "Ra": {"effective_coordination_number": 6.1, "oxygen_bond_angstrom": 2.803, "share_of_its_oxygens_on_Si": 0.4, "share_of_its_oxygens_on_Hf": 0.7}}, "Si_O_Si_bridges": 42, "oxygens_on_one_Si": 11, "O_O_bonds": 0}, "structure_from_the_learned_potentials": {"cell_angstrom": [10.5, 10.5, 29.0], "elements": "O O O O Si O O Si O Si O Si O O O O O Si Si O O Si Si Si O Si O O O Si O O O Si Si O O O Si O Si O O Si O Si O O Si O O O O O Si O O O O O O Si O Si Si O O O Si O O Si O O Hf O O O O O Hf O Hf Hf O O O Hf Hf O Hf Hf O O Hf Hf O O O O O O O O O Hf O O Hf Hf O O O O O O O Hf O O O Hf Hf Hf O Hf Hf O O O Hf O O O Hf O O O Hf O Hf O Hf O Be Be O O O O Ra O Ra O Ra Be O Ra Be O", "tags": "1110101011001110101010100111111101010000011100000000000110011100111100011122121222121121222221111111221212212122121121211121112222122112211121221111111111111111", "positions_angstrom": [[2.654, 5.681, 11.557], [7.485, 7.902, 9.992], [1.062, 10.412, 12.817], [5.884, 2.443, 5.646], [1.753, 9.642, 11.646], [0.564, 1.267, 5.561], [6.234, 7.903, 12.341], [8.22, 1.629, 8.446], [9.084, 6.097, 9.318], [3.962, 5.292, 10.666], [4.979, 0.571, 7.411], [3.121, 4.092, 7.829], [5.692, 3.546, 13.968], [1.06, 9.546, 10.124], [10.309, 5.459, 14.497], [8.508, 2.124, 5.406], [2.191, 6.766, 16.503], [9.2, 8.319, 6.023], [1.673, 8.393, 9.127], [8.0, 7.351, 5.417], [5.438, 0.619, 10.118], [5.835, 0.018, 8.664], [6.704, 7.026, 11.115], [1.862, 1.843, 8.923], [3.276, 1.653, 5.777], [4.563, 7.855, 9.087], [8.492, 1.832, 10.007], [3.419, 4.916, 9.21], [10.383, 6.211, 11.723], [1.376, 6.694, 11.33], [9.63, 4.006, 10.667], [1.273, 6.949, 9.733], [7.012, 6.582, 7.694], [9.21, 5.517, 10.815], [3.934, 6.487, 6.316], [3.241, 8.565, 9.588], [9.583, 1.3, 7.643], [5.411, 6.386, 5.621], [4.66, 1.943, 6.596], [0.157, 7.94, 5.374], [6.974, 6.236, 6.093], [5.388, 5.715, 16.706], [3.159, 1.866, 9.914], [9.79, 2.394, 10.832], [1.915, 0.639, 7.831], [9.534, 1.0, 6.039], [1.792, 3.168, 7.961], [2.84, 7.321, 5.456], [8.152, 7.243, 8.654], [7.395, 0.229, 8.258], [2.162, 9.77, 5.57], [4.149, 7.168, 7.757], [7.429, 4.682, 5.774], [3.195, 5.057, 6.541], [1.643, 8.293, 5.953], [3.3, 10.269, 11.53], [5.107, 6.705, 10.278], [9.048, 9.944, 5.772], [7.467, 2.858, 7.688], [6.916, 3.77, 16.626], [4.554, 1.905, 12.261], [6.998, 5.367, 16.98], [4.41, 3.12, 7.685], [1.981, 0.748, 6.186], [4.104, 1.048, 10.938], [0.638, 1.929, 9.993], [5.663, 8.931, 8.762], [1.826, 8.043, 12.117], [7.337, 3.072, 6.08], [9.196, 7.953, 7.626], [1.437, 8.235, 7.55], [9.38, 6.463, 15.396], [7.811, 6.02, 15.687], [7.024, 3.381, 19.827], [2.135, 0.525, 23.198], [0.382, 6.923, 23.622], [5.328, 0.439, 18.067], [2.138, 9.771, 21.614], [5.892, 10.443, 13.533], [5.636, 9.779, 21.61], [9.134, 0.526, 23.196], [5.635, 7.252, 21.811], [9.117, 9.706, 19.441], [5.635, 0.528, 23.195], [4.78, 2.568, 17.075], [9.492, 8.576, 17.852], [5.635, 2.002, 21.805], [6.827, 1.947, 17.834], [7.386, 8.365, 22.094], [7.386, 4.483, 23.567], [5.635, 5.778, 23.199], [0.387, 3.111, 22.096], [3.886, 4.482, 23.571], [1.606, 0.957, 16.285], [3.676, 7.757, 17.693], [0.677, 2.157, 17.729], [2.966, 4.363, 15.043], [4.027, 3.72, 19.954], [0.134, 5.703, 19.404], [1.836, 3.907, 17.69], [0.385, 4.481, 23.568], [9.136, 7.247, 21.802], [0.412, 8.575, 20.027], [7.388, 6.925, 23.621], [7.474, 8.536, 20.036], [7.386, 3.115, 22.094], [2.135, 7.244, 21.808], [10.177, 6.164, 16.817], [3.884, 8.363, 22.098], [9.082, 4.334, 19.39], [7.386, 9.733, 23.569], [0.384, 9.73, 23.565], [7.567, 0.447, 19.091], [2.135, 1.994, 21.807], [3.857, 9.321, 16.34], [2.602, 1.221, 18.592], [3.883, 6.924, 23.626], [4.8, 3.961, 15.711], [9.136, 1.997, 21.807], [2.65, 6.469, 19.007], [3.825, 8.972, 19.792], [2.165, 4.626, 19.544], [3.885, 3.114, 22.096], [1.27, 4.936, 15.957], [0.278, 3.136, 15.844], [1.946, 10.111, 19.541], [2.135, 5.774, 23.2], [5.635, 4.53, 21.613], [3.884, 1.674, 23.622], [3.886, 9.732, 23.571], [3.641, 0.806, 16.784], [7.384, 1.676, 23.62], [9.133, 9.774, 21.611], [0.141, 0.537, 19.017], [5.815, 9.544, 19.429], [9.136, 4.524, 21.61], [0.385, 1.672, 23.626], [0.501, 3.272, 19.935], [0.559, 7.314, 18.296], [9.325, 7.979, 14.916], [9.135, 5.777, 23.194], [3.93, 1.378, 14.827], [0.386, 8.36, 22.093], [2.137, 4.523, 21.615], [4.867, 1.059, 13.708], [5.144, 3.375, 12.573], [7.69, 5.79, 11.487], [9.168, 2.854, 18.077], [7.801, 5.575, 18.348], [7.522, 1.122, 16.249], [1.711, 2.332, 13.603], [4.958, 4.391, 11.453], [7.11, 9.091, 15.958], [1.915, 8.889, 17.969], [1.227, 9.053, 15.126], [5.568, 3.972, 20.138], [5.631, 8.121, 18.055], [8.397, 2.893, 14.52], [5.993, 9.274, 12.761], [9.805, 2.083, 12.371]]}, "structure_after_r2SCAN": {"cell_angstrom": [10.5, 10.5, 29.0], "elements": "O O O O Si O O Si O Si O Si O O O O O Si Si O O Si Si Si O Si O O O Si O O O Si Si O O O Si O Si O O Si O Si O O Si O O O O O Si O O O O O O Si O Si Si O O O Si O O Si O O Hf O O O O O Hf O Hf Hf O O O Hf Hf O Hf Hf O O Hf Hf O O O O O O O O O Hf O O Hf Hf O O O O O O O Hf O O O Hf Hf Hf O Hf Hf O O O Hf O O O Hf O O O Hf O Hf O Hf O Be Be O O O O Ra O Ra O Ra Be O Ra Be O", "tags": "1110101011001110101010100111111101010000011100000000000110011100111100011122121222121121222221111111221212212122121121211121112222122112211121221111111111111111", "positions_angstrom": [[2.7, 5.67, 11.538], [7.501, 7.958, 9.958], [0.808, 10.288, 12.789], [5.884, 2.443, 5.646], [1.618, 9.6, 11.652], [0.564, 1.267, 5.561], [6.247, 8.07, 12.283], [8.22, 1.629, 8.446], [9.087, 6.11, 9.303], [4.008, 5.285, 10.664], [4.979, 0.571, 7.411], [3.121, 4.092, 7.829], [5.726, 3.066, 13.838], [0.994, 9.49, 10.092], [10.736, 5.475, 14.427], [8.508, 2.124, 5.406], [2.556, 6.565, 16.291], [9.2, 8.319, 6.023], [1.678, 8.362, 9.133], [8.0, 7.351, 5.417], [5.364, 0.536, 10.128], [5.835, 0.018, 8.664], [6.734, 7.125, 11.125], [1.862, 1.843, 8.923], [3.276, 1.653, 5.777], [4.572, 7.866, 9.084], [8.483, 1.814, 9.998], [3.466, 4.913, 9.2], [10.404, 6.15, 11.69], [1.397, 6.647, 11.319], [9.567, 4.009, 10.544], [1.314, 6.899, 9.711], [7.012, 6.582, 7.694], [9.194, 5.518, 10.799], [3.934, 6.487, 6.316], [3.249, 8.581, 9.568], [9.583, 1.3, 7.643], [5.411, 6.386, 5.621], [4.66, 1.943, 6.596], [0.157, 7.94, 5.374], [6.974, 6.236, 6.093], [5.652, 5.392, 16.202], [3.176, 1.846, 9.847], [9.787, 2.419, 10.794], [1.915, 0.639, 7.831], [9.534, 1.0, 6.039], [1.792, 3.168, 7.961], [2.84, 7.321, 5.456], [8.152, 7.243, 8.654], [7.395, 0.229, 8.258], [2.162, 9.77, 5.57], [4.149, 7.168, 7.757], [7.429, 4.682, 5.774], [3.195, 5.057, 6.541], [1.643, 8.293, 5.953], [3.128, 10.276, 11.52], [5.126, 6.732, 10.276], [9.048, 9.944, 5.772], [7.467, 2.858, 7.688], [6.916, 3.296, 16.456], [4.382, 1.906, 12.209], [7.155, 4.902, 16.621], [4.41, 3.12, 7.685], [1.981, 0.748, 6.186], [4.012, 0.99, 10.941], [0.624, 1.938, 9.955], [5.668, 8.926, 8.692], [1.808, 8.005, 12.092], [7.337, 3.072, 6.08], [9.196, 7.953, 7.626], [1.437, 8.235, 7.55], [9.515, 6.241, 15.206], [8.169, 5.286, 15.384], [6.675, 3.461, 19.982], [1.71, 0.524, 23.32], [-0.042, 6.923, 23.745], [5.109, 0.205, 18.071], [1.713, 9.771, 21.736], [5.996, 10.649, 13.535], [5.211, 9.778, 21.733], [8.709, 0.526, 23.318], [5.21, 7.252, 21.934], [8.696, 9.732, 19.588], [5.21, 0.528, 23.317], [4.676, 2.501, 17.317], [8.9, 8.453, 18.056], [5.21, 2.002, 21.927], [6.682, 1.679, 17.873], [6.961, 8.365, 22.216], [6.961, 4.483, 23.69], [5.21, 5.778, 23.322], [-0.038, 3.111, 22.218], [3.461, 4.482, 23.693], [1.43, 0.925, 16.277], [3.232, 7.688, 17.749], [0.423, 2.077, 17.729], [2.972, 4.087, 15.126], [3.613, 3.726, 20.087], [-0.342, 5.586, 19.504], [1.648, 3.761, 17.836], [-0.04, 4.481, 23.69], [8.711, 7.246, 21.924], [-0.027, 8.549, 20.156], [6.963, 6.925, 23.744], [7.062, 8.48, 20.159], [6.961, 3.115, 22.216], [1.71, 7.244, 21.93], [10.309, 6.318, 16.69], [3.459, 8.363, 22.22], [8.679, 4.118, 19.462], [6.961, 9.733, 23.692], [-0.041, 9.73, 23.687], [7.156, 0.455, 19.443], [1.71, 1.994, 21.929], [3.47, 9.31, 16.485], [2.308, 1.05, 18.656], [3.458, 6.924, 23.748], [4.813, 3.56, 15.645], [8.711, 1.997, 21.929], [2.075, 6.377, 18.961], [3.382, 8.926, 19.95], [1.726, 4.57, 19.665], [3.46, 3.114, 22.218], [1.397, 4.873, 16.07], [0.092, 3.16, 15.986], [1.551, 9.985, 19.592], [1.71, 5.774, 23.322], [5.21, 4.53, 21.735], [3.46, 1.674, 23.744], [3.462, 9.732, 23.694], [3.447, 0.766, 16.884], [6.959, 1.675, 23.742], [8.708, 9.774, 21.734], [-0.211, 0.42, 19.012], [5.381, 9.404, 19.542], [8.711, 4.524, 21.732], [-0.04, 1.672, 23.748], [0.114, 3.207, 20.051], [-0.042, 7.258, 18.502], [9.086, 7.706, 14.758], [8.71, 5.777, 23.316], [4.061, 1.455, 14.993], [-0.039, 8.36, 22.216], [1.712, 4.523, 21.737], [5.06, 1.368, 13.806], [5.12, 3.255, 12.466], [7.694, 5.867, 11.471], [8.833, 2.594, 18.2], [7.77, 5.298, 18.051], [7.413, 0.613, 16.485], [1.609, 2.158, 13.783], [5.011, 4.388, 11.449], [6.815, 8.554, 16.196], [1.392, 8.711, 18.013], [1.049, 8.837, 15.128], [5.164, 3.955, 20.255], [5.142, 7.881, 18.257], [8.369, 2.21, 14.56], [6.152, 9.451, 12.805], [9.816, 2.135, 12.321]]}, "run_times": ["melt and quench of 2 cells with the learned potential PET-MAD, 64 runs (160 atoms): 2,158 to 6,108 s each on 4 vCPUs (AMD EPYC, Intel Xeon).", "r²SCAN relaxation, 128 runs (160 atoms): 242 to 1,417 s each on 16 vCPUs (AMD EPYC, Intel Xeon).", "HSE06 single point, 4 runs (160 atoms): 644 to 973 s each on 16 vCPUs (AMD EPYC, Intel Xeon)."]}